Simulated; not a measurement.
{"formula": "Ca8PdAu2", "space_group": "Cm", "property": "electric field gradients and quadrupole couplings", "method": {"name": "r²SCAN", "program": "our DFT code", "known_error": "These runs use's own PAW data, which differ from the ground state's."}, "notes": ["The gradients are for atoms at rest. Vzz is the tensor's principal value of largest size. A coupling is the size of eQVzz/h, for the isotope's tabulated quadrupole moment Q (Stone, IAEA, INDC(NDS)-0833, 2021). A site's number counts its element's sites in the structure's order.", "Spin–orbit coupling is left out, which can move the gradients at and beside Au. In our tests it moved some heavy elements' by next to nothing, and Bi's in Bi₂Se₃ by over half."], "caution": "Some of these results are doubtful; see the notes after them.", "structure": {"cell": {"a": 8.865, "b": 13.166, "c": 6.456, "beta": 109.86}, "sites": [["Ca", "2a", 0, 0, 0], ["Ca", "2a", 0.2908, 0, 0.6217], ["Ca", "4b", 0.1366, 0.2936, 0.7935], ["Ca", "4b", 0.3493, 0.3703, 0.392], ["Ca", "4b", 0.435, 0.1326, 0.1854], ["Pd", "2a", 0.6395, 0, 0.0064], ["Au", "4b", 0.1528, 0.1851, 0.326]], "relaxed_in": "r²SCAN", "starting_structure": "a calculated one from the Alexandria database"}, "values": {"sites": {"Ca1": {"Vzz_1e21_V_per_m2": 0.97, "asymmetry": 0.18, "isotope": "43Ca", "quadrupole_coupling_size_MHz": 0.961, "highest_NQR_line_MHz": 0.205}, "Ca2": {"Vzz_1e21_V_per_m2": 2.23, "asymmetry": 0.27, "isotope": "43Ca", "quadrupole_coupling_size_MHz": 2.2, "highest_NQR_line_MHz": 0.467}, "Ca3": {"Vzz_1e21_V_per_m2": -2.5, "asymmetry": 0.57, "isotope": "43Ca", "quadrupole_coupling_size_MHz": 2.47, "highest_NQR_line_MHz": 0.511}, "Ca4": {"Vzz_1e21_V_per_m2": 1.45, "asymmetry": 0.36, "isotope": "43Ca", "quadrupole_coupling_size_MHz": 1.43, "highest_NQR_line_MHz": 0.302}, "Ca5": {"Vzz_1e21_V_per_m2": 3.18, "asymmetry": 0.68, "isotope": "43Ca", "quadrupole_coupling_size_MHz": 3.14, "highest_NQR_line_MHz": 0.639}, "Pd": {"Vzz_1e21_V_per_m2": 2.29, "asymmetry": 0.41, "isotope": "105Pd", "quadrupole_coupling_size_MHz": 36.6, "highest_NQR_line_MHz": 10.6}, "Au": {"Vzz_1e21_V_per_m2": -17.1, "asymmetry": 0.42, "Vzz_axis": "at 78° to its shortest bond (to Ca)", "isotope": "197Au", "quadrupole_coupling_size_MHz": 227, "highest_NQR_line_MHz": 117}}}, "ground_state": {"method": "r²SCAN", "program": "our DFT code", "energy_above_hull_meV_per_atom": 80, "magnetic_order": "none"}, "notes_on_the_results": {"notes": ["By Löwdin's projections in our DFT code, Au's d orbitals hold 9.67 electrons, and dxy + dx²−y² − (dxz + dyz)/2 − dz² is −0.02, with z along the axis of Vzz. These counts move charge from anions to cations, so they compare only between sites with like neighbours, and to about 0.03 electron. A positive imbalance makes Vzz more positive, but uneven p orbitals, which aren't counted, often outweigh it.", "The gradient at Pd is what is left of large parts that cancel. In our repeats of gradients over 0.3 × 10²¹ V/m² that passed our other checks, our DFT code's and VASP's sizes differed by over a quarter at 3 of 36 sites of Pd.", "The gradient at Au is less sure than the known error says. Those of linear gold(I) were 11 to 38% too small, and those of square-planar gold(III) up to 1.9 mm/s off, most of all where the measured one is near zero.", "At Ca1, Ca2, Ca3, Ca4, Ca5 and Pd, a coarser mesh of k-points may change the gradient by up to a quarter, or by 0.04 × 10²¹ V/m² where it is small."]}, "run_times": {"this_property": ["Our DFT code, r²SCAN single point with electric field gradients (11 atoms, 576 k-points): 3.0 min on 4 vCPUs (Intel Xeon).", "Our DFT code, r²SCAN single point with electric field gradients on a coarser k-mesh as a check (11 atoms, 270 k-points): 3.6 min on 4 vCPUs (Intel Xeon).", "Our DFT code, r²SCAN single point (11 atoms, 270 k-points): 43 s on 16 vCPUs (Intel Xeon).", "Together these used 38 vCPU-minutes."]}}